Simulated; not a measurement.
{"series": "Crystals of M(C9H19O4Si2)2(OSiMe3)2 (C9H19O4Si2 is C[Si](C)(C)OC(=O)C=C([O-])O[Si](C)(C)C; OSiMe3 is C[Si](C)(C)[O-])", "what_changes": "the metal M, or the crystal's form", "about": "These values are gathered from the members' own records, and the series may have further members that aren't given here. A pair of members is compared in the methods that have both. The methods disagree on it if two put it in opposite orders, each by more than any stated margin, and it's otherwise too close to tell if one is within that margin. Signs are counted likewise. A percentage is null where the mean size is within the margin. Agreement between methods doesn't show that they're right.", "quantities": [{"quantity": "the static energy of sublimation, in kJ/mol", "methods_and_checks": ["Plane-wave PAW DFT in VASP 6.6.1, at 520 eV, without spin–orbit coupling. rev-vdW-DF2 relaxed the crystal, with its cell and in its starting symmetry unless a mode at Γ proved clearly unstable, and the free molecule. r²SCAN-D4, r²SCAN+rVV10 and, in all but the dearest crystals, PBE0-D4 are single points on those structures. The compound is taken to stay this crystal and to evaporate whole: melting, other crystal forms, the loss of a ligand and decomposition weren't calculated, so a value doesn't show that it can be sublimed. In a check against measurements, rev-vdW-DF2 met our marks for enthalpies and temperatures, but missed our mark for changes between like compounds. They're mostly halides, carbonyls, cyclopentadienyls and β-diketonates, with no amide or alkoxide. Some vibrations, single points and gases' shapes were redone after its first scores. On 69 measured crystals the enthalpy's mean error was 13% in rev-vdW-DF2, 13% in r²SCAN-D4, 19% in r²SCAN+rVV10 and 11% in PBE0-D4, with biases of +8%, +3%, +17% and +3%. Part of that is the measurements', as two of one compound differ by 13% on average, in the 39 that have several. In rev-vdW-DF2 the change between 92 like pairs was off by 14 kJ/mol (81% of its mean size), with the right sign in 40 of the 53 changes of 10 kJ/mol or more. On 29, the kelvins at which a measured pressure is reached were off by 8%, 12%, 8% and 12%, in that order of methods, and the pressures by a mean 1.0, 1.6, 1.0 and 1.7 powers of ten. For the 16 metal-organics, hypothetical packings included, log10 of the calculated pressure over the measured one averaged +1.2, +1.9, +0.1 and +2.4, and 9 M(acac)3's entropies of sublimation were 12 to 20% too high, which r²SCAN+rVV10's high enthalpies offset. Hypothetical packings were off by 24% in 25 enthalpies and 15% in 6 temperatures, in rev-vdW-DF2. The worst temperature, ZrBr4's, was off by -44%."], "members": [{"member": "Ti(C9H19O4Si2)2(OSiMe3)2 in C2/c, hypothetical, packed as its analogue in COD 7000244", "rev-vdW-DF2": 135.5, "r²SCAN-D4": 121.1, "r²SCAN+rVV10": 135.1, "PBE0-D4": 126.9}, {"member": "Zr(C9H19O4Si2)2(OSiMe3)2 in C2/c, COD 7000244", "note": "The relaxed volume is unusually far from the measured one.", "rev-vdW-DF2": 164.9, "r²SCAN-D4": 145.6, "r²SCAN+rVV10": 161.5, "PBE0-D4": 156.5}, {"member": "Hf(C9H19O4Si2)2(OSiMe3)2 in C2/c, hypothetical, packed as its analogue in COD 7000244", "rev-vdW-DF2": 167.7, "r²SCAN-D4": 149.0, "r²SCAN+rVV10": 168.4, "PBE0-D4": 152.3}], "agreement": {"margin": 2.0, "all methods": {"on_each_member's_sign": {"agree": 3, "disagree": 0}, "on_each_pair's_order": {"agree": 2, "disagree": 1}}, "r²SCAN-D4 against rev-vdW-DF2": {"on_each_member's_sign": {"agree": 3, "disagree": 0}, "on_each_pair's_order": {"agree": 3, "disagree": 0}, "mean_difference": -17.5, "mean_absolute_difference_as_percent_of_the_mean_size": 11.2, "mean_absolute_difference_in_changes_between_members_as_percent_of_their_mean_size": 15.2}, "r²SCAN+rVV10 against rev-vdW-DF2": {"on_each_member's_sign": {"agree": 3, "disagree": 0}, "on_each_pair's_order": {"agree": 3, "disagree": 0}, "mean_difference": -1.03, "mean_absolute_difference_as_percent_of_the_mean_size": 1.0, "mean_absolute_difference_in_changes_between_members_as_percent_of_their_mean_size": 12.7}, "PBE0-D4 against rev-vdW-DF2": {"on_each_member's_sign": {"agree": 3, "disagree": 0}, "on_each_pair's_order": {"agree": 2, "disagree": 1}, "mean_difference": -10.8, "mean_absolute_difference_as_percent_of_the_mean_size": 6.9, "mean_absolute_difference_in_changes_between_members_as_percent_of_their_mean_size": 21.7}}}, {"quantity": "the temperature at which the crystal's vapour pressure is 133 Pa, in K", "methods_and_checks": ["Plane-wave PAW DFT in VASP 6.6.1, at 520 eV, without spin–orbit coupling. rev-vdW-DF2 relaxed the crystal, with its cell and in its starting symmetry unless a mode at Γ proved clearly unstable, and the free molecule. r²SCAN-D4, r²SCAN+rVV10 and, in all but the dearest crystals, PBE0-D4 are single points on those structures. The compound is taken to stay this crystal and to evaporate whole: melting, other crystal forms, the loss of a ligand and decomposition weren't calculated, so a value doesn't show that it can be sublimed. Every method shares rev-vdW-DF2's harmonic vibrations. The crystal has no thermal expansion or disorder, which overstates the entropy of sublimation and the pressure. The gas is ideal, with one conformer and any mirror image. Above its melting point the real pressure is the liquid's, which is lower. In a check against measurements, rev-vdW-DF2 met our marks for enthalpies and temperatures, but missed our mark for changes between like compounds. They're mostly halides, carbonyls, cyclopentadienyls and β-diketonates, with no amide or alkoxide. Some vibrations, single points and gases' shapes were redone after its first scores. On 69 measured crystals the enthalpy's mean error was 13% in rev-vdW-DF2, 13% in r²SCAN-D4, 19% in r²SCAN+rVV10 and 11% in PBE0-D4, with biases of +8%, +3%, +17% and +3%. Part of that is the measurements', as two of one compound differ by 13% on average, in the 39 that have several. In rev-vdW-DF2 the change between 92 like pairs was off by 14 kJ/mol (81% of its mean size), with the right sign in 40 of the 53 changes of 10 kJ/mol or more. On 29, the kelvins at which a measured pressure is reached were off by 8%, 12%, 8% and 12%, in that order of methods, and the pressures by a mean 1.0, 1.6, 1.0 and 1.7 powers of ten. For the 16 metal-organics, hypothetical packings included, log10 of the calculated pressure over the measured one averaged +1.2, +1.9, +0.1 and +2.4, and 9 M(acac)3's entropies of sublimation were 12 to 20% too high, which r²SCAN+rVV10's high enthalpies offset. Hypothetical packings were off by 24% in 25 enthalpies and 15% in 6 temperatures, in rev-vdW-DF2. The worst temperature, ZrBr4's, was off by -44%."], "members": [{"member": "Ti(C9H19O4Si2)2(OSiMe3)2 in C2/c, hypothetical, packed as its analogue in COD 7000244", "rev-vdW-DF2": 387.0, "r²SCAN-D4": 344.0, "r²SCAN+rVV10": 386.0, "PBE0-D4": 361.0}, {"member": "Zr(C9H19O4Si2)2(OSiMe3)2 in C2/c, COD 7000244", "note": "The relaxed volume is unusually far from the measured one.", "rev-vdW-DF2": 409.0, "r²SCAN-D4": 359.0, "r²SCAN+rVV10": 400.0, "PBE0-D4": 387.0}, {"member": "Hf(C9H19O4Si2)2(OSiMe3)2 in C2/c, hypothetical, packed as its analogue in COD 7000244", "rev-vdW-DF2": 418.0, "r²SCAN-D4": 369.0, "r²SCAN+rVV10": 419.0, "PBE0-D4": 378.0}], "agreement": {"margin": 5.0, "all methods": {"on_each_member's_sign": {"agree": 3, "disagree": 0}, "on_each_pair's_order": {"agree": 2, "disagree": 1}}, "r²SCAN-D4 against rev-vdW-DF2": {"on_each_member's_sign": {"agree": 3, "disagree": 0}, "on_each_pair's_order": {"agree": 3, "disagree": 0}, "mean_difference": -47.3, "mean_absolute_difference_as_percent_of_the_mean_size": 11.7, "mean_absolute_difference_in_changes_between_members_as_percent_of_their_mean_size": 22.6}, "r²SCAN+rVV10 against rev-vdW-DF2": {"on_each_member's_sign": {"agree": 3, "disagree": 0}, "on_each_pair's_order": {"agree": 3, "disagree": 0}, "mean_difference": -3.0, "mean_absolute_difference_as_percent_of_the_mean_size": 0.9, "mean_absolute_difference_in_changes_between_members_as_percent_of_their_mean_size": 32.3}, "PBE0-D4 against rev-vdW-DF2": {"on_each_member's_sign": {"agree": 3, "disagree": 0}, "on_each_pair's_order": {"agree": 2, "disagree": 1}, "mean_difference": -29.3, "mean_absolute_difference_as_percent_of_the_mean_size": 7.2, "mean_absolute_difference_in_changes_between_members_as_percent_of_their_mean_size": 58.1}}}]}